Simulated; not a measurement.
{"material": "AlN with Sr on 16.7% of the cation sites and Ge on 16.7% of the cation sites, stress-free", "series": ["AlN with 8 X on cation sites and 8 Ge on cation sites, in a cell of 48 formula units, stress-free: the element X changes", "AlN with 8 Sr on cation sites and 8 X on cation sites, in a cell of 48 formula units, stress-free: the element X changes", "AlN with n Sr on cation sites and n Ge on cation sites, in a cell of 48 formula units, stress-free: the number n changes"], "method": "Plane-wave PAW DFT in our DFT code, with static nuclei, in a neutral periodic cell of 48 formula units, Al32Sr8Ge8N48. Structures were searched with the learned potential PET-MAD, which also proposed the steps, and relaxed on r²SCAN+rVV10's forces at the k-point (¼, ¼, ¼). Values in r²SCAN, PBEsol and LDA are each relaxed again in that functional, on its own lattice, and HSE06's are single points on the r²SCAN+rVV10 structures. Energies, gaps and charges are taken on four k-points that include Γ, after a search for lower electronic states, which also tries spin in the main method, and in the others if the gap is narrow. A gap is between the last filled and the first empty level there, a defect's included. The smooth cutoff is centred at 570 eV, or 510 eV in HSE06. The cell's size and c/a are free, and it keeps its hexagonal or cubic shape. The cations are in one fixed quasi-random arrangement. Coordinations are Hoppe's effective ones, with their weighted bond lengths. Rock salt and zinc blende have a quasi-random arrangement of their own. Two cells' levels are lined up by the mean electrostatic potential at their N atoms. There is no vibrational, surface or interface energy.", "known_errors": ["The checks against measurements give mean differences, for r²SCAN+rVV10 unless another method is named. Our marks were set beforehand. A value's is in brackets, and changes between compositions or stresses have to be within 50% of their size, with 80% going the right way.", "The lattice constant a, against AlScN and GaScN films: 0.8% off on 13 values (mark 1%); the changes are 31% off; 9 of 9 go the right way. This met our marks.", "The ratio c/a, against AlScN, AlBN, GaScN and ZnMgO films: 0.9% off on 20 values (mark 1.5%); the changes are 33% off; 12 of 12 go the right way. This met our marks.", "The HSE06 gap, against AlScN, AlBN, AlYN and ZnMgO films: 12% off on 13 values (mark 10%); the changes are 39% off; 7 of 8 go the right way. This missed our marks.", "The dopant's share past which rock salt is lower than wurtzite, against where it first appears in films: 33% off on 4 values (mark 25%). This missed our marks. It's 49% against 35 to 40% in AlScN, 37% against 58% in ZnMgO, and 19% against 30% in AlCrN.", "Other dopants weren't checked, nor the effects of vacancies or strain.", "VASP's r²SCAN+rVV10 differs by 1% on 7 energies (of 339 meV per formula unit on average).", "In undoped crystals, on 33 energies (of 350 meV per formula unit on average), the differences from the RPA are 3% for r²SCAN+rVV10, 5% for r²SCAN, 9% for PBEsol, 6% for LDA and 4% for HSE06.", "A doped cell's stress-free phases are searched twice, the second time harder. So a lower form may remain.", "Another quasi-random arrangement of the dopants changed 36 energies between phases by 5% on average, and 27 meV per formula unit at most."], "phases": {"wurtzite": {"search": "PET-MAD relaxed 27 starts, of which 0 kept this phase, and r²SCAN+rVV10 refined 2.", "not_found": "In r²SCAN+rVV10 it had 1 of its 24 columns turn over. It ended with a mean buckling of 0.61 Å, 1 column flat, and its atoms 0.24 Å rms sideways from their sites. That end lies at -69.2 meV per formula unit from the zinc blende phase."}, "rock salt": {"search": "PET-MAD relaxed 27 starts, of which 0 kept this phase, and r²SCAN+rVV10 refined 2.", "not_found": "In r²SCAN+rVV10 it distorted past our own limit of 0.40 Å rms. It ended 0.90 Å rms from that lattice's sites. That end lies at +282.0 meV per formula unit from the zinc blende phase."}, "zinc blende": {"search": "PET-MAD relaxed 51 starts, of which 51 kept this phase, and r²SCAN+rVV10 refined 2.", "r²SCAN+rVV10": {"a_A": 4.562, "volume_per_cation_site_A3": 23.74, "by_element": {"Al": {"coordination": 3.8, "bond_A": 1.905, "bader_charge_e": 2.48}, "Ge": {"coordination": 3.9, "bond_A": 1.896, "bader_charge_e": 1.98}, "Sr": {"coordination": 4.0, "bond_A": 2.375, "bader_charge_e": 1.42}, "N": {"coordination": 3.4, "bond_A": 1.908, "bader_charge_e": -2.22}}}, "r²SCAN": {"a_A": 4.571}, "PBEsol": {"a_A": 4.569}, "LDA": {"a_A": 4.531}, "gap_eV": {"r²SCAN+rVV10": 1.67, "r²SCAN": 1.7, "PBEsol": 1.2, "LDA": 1.35, "HSE06": 2.48}}}, "r²SCAN+rVV10_structure_of_the_wurtzite_start's_end": {"cell_A": [[9.715, 0.0, 0.0], [0.0, 11.218, 0.0], [0.0, 0.0, 10.504]], "fractional_positions": {"Al": "0.9941 0.0064 0.9955; 0.1733 0.2458 0.0089; 0.0005 0.1508 0.2445; 0.9944 0.0004 0.5005; 0.1571 0.2503 0.4951; 0.9950 0.1704 0.7459; 0.1556 0.4195 0.6703; 0.9847 0.6718 0.2576; 0.1588 0.9175 0.2531; 0.9850 0.5059 0.5029; 0.9934 0.6628 0.7423; 0.1475 0.9062 0.7496; 0.3324 0.1563 0.2540; 0.5047 0.4207 0.2415; 0.5031 0.2586 0.4879; 0.3291 0.5021 0.0373; 0.5054 0.7263 0.0020; 0.5134 0.9176 0.2668; 0.5188 0.7510 0.4993; 0.5182 0.8965 0.7472; 0.8420 0.2586 0.9882; 0.6717 0.1645 0.2608; 0.6714 0.0021 0.5019; 0.8353 0.2462 0.4990; 0.6694 0.1754 0.7327; 0.8397 0.4168 0.7418; 0.6719 0.4956 0.0097; 0.8292 0.9200 0.2687; 0.6705 0.4989 0.5006; 0.8284 0.7563 0.5126; 0.6749 0.6604 0.7421; 0.8364 0.9317 0.7406", "Sr": "0.1549 0.3978 0.2518; 0.3341 0.9798 0.9914; 0.3346 0.9990 0.5022; 0.3292 0.1580 0.7408; 0.5063 0.4166 0.7763; 0.3343 0.6899 0.7631; 0.6493 0.0234 0.9943; 0.8233 0.7662 0.9816", "Ge": "0.0057 0.4960 0.9999; 0.1588 0.7386 0.0084; 0.1447 0.7515 0.4973; 0.5037 0.2629 0.0186; 0.3367 0.6731 0.2513; 0.3357 0.5009 0.4951; 0.8314 0.4173 0.2490; 0.6735 0.6688 0.2631", "N": "0.9900 0.9898 0.1862; 0.1662 0.1989 0.1782; 0.9971 0.1639 0.4289; 0.1545 0.4262 0.4766; 0.0070 0.0092 0.6803; 0.1311 0.2594 0.6694; 0.0103 0.1743 0.9346; 0.1694 0.4147 0.9971; 0.9632 0.5214 0.1789; 0.1579 0.7467 0.1960; 0.9893 0.6630 0.4389; 0.1290 0.8990 0.4263; 0.9921 0.5048 0.6835; 0.1246 0.7575 0.6671; 0.0299 0.6430 0.9248; 0.1209 0.8838 0.9356; 0.3387 0.9857 0.2342; 0.5088 0.2458 0.2023; 0.3271 0.2075 0.4252; 0.5048 0.4281 0.4314; 0.3310 0.9415 0.7313; 0.5240 0.2421 0.6553; 0.3491 0.1967 0.9599; 0.4973 0.4251 0.0170; 0.3507 0.5170 0.2157; 0.5106 0.7475 0.1976; 0.3281 0.6755 0.4381; 0.5361 0.9004 0.4378; 0.3192 0.4984 0.6653; 0.5415 0.7492 0.6665; 0.3264 0.6628 0.9957; 0.5263 0.8623 0.9195; 0.6724 0.0033 0.2210; 0.8370 0.2560 0.1831; 0.6738 0.1708 0.4372; 0.8354 0.4139 0.4302; 0.6669 0.0061 0.6869; 0.8364 0.2530 0.6836; 0.6636 0.2270 0.9185; 0.8447 0.4224 0.9375; 0.6747 0.5052 0.1987; 0.8254 0.7571 0.2195; 0.6737 0.6598 0.4392; 0.8346 0.9180 0.4537; 0.7013 0.5088 0.6712; 0.8355 0.7551 0.7007; 0.6354 0.6286 0.9196; 0.8473 0.9608 0.9083"}}, "run_times": ["one phase's search with PET-MAD, and its r²SCAN+rVV10 relaxations in our DFT code, 6 runs (96 atoms): 178 to 711 s each on 8 vCPUs (AMD EPYC, AMD EPYC 9755, Intel Xeon, Intel Xeon 6975P-C).", "r²SCAN+rVV10 single points in our DFT code, with a search for lower electronic states and Bader charges (96 atoms): 244 s on 8 vCPUs (AMD EPYC 9755).", "the phases, bands and saddle relaxed again in r²SCAN, in our DFT code, with steps from PET-MAD (96 atoms): 38 s on 8 vCPUs (AMD EPYC 9755).", "r²SCAN single points in our DFT code, with a search for lower electronic states (96 atoms): 26 s on 8 vCPUs (AMD EPYC 9755).", "the phases, bands and saddle relaxed again in PBEsol, in our DFT code, with steps from PET-MAD (96 atoms): 27 s on 8 vCPUs (AMD EPYC 9755).", "PBEsol single points in our DFT code, with a search for lower electronic states (96 atoms): 14 s on 8 vCPUs (AMD EPYC 9755).", "the phases, bands and saddle relaxed again in LDA, in our DFT code, with steps from PET-MAD (96 atoms): 40 s on 8 vCPUs (AMD EPYC 9755).", "LDA single points in our DFT code, with a search for lower electronic states (96 atoms): 20 s on 8 vCPUs (Intel Xeon Platinum 8488C).", "HSE06 single points in our DFT code, with a search for lower electronic states (96 atoms): 11 s on one H100."]}